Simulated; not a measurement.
{"formula": "YbBO3", "space_group": "R-3c", "property": "phonon spectrum", "method": {"name": "harmonic phonons by finite displacements in r²SCAN", "program": "The DFT code for the forces and phonopy 4.13 for the interpolation, with our own scripts for the force constants and sums", "known_error": "Our tests against measurement had no spectrum whose electrons changed their state."}, "notes": ["Wavevectors q are in the reciprocal axes of the conventional cell.", "The values leave out spin–orbit coupling.", "The remaining notes are on the crystal's structure and ground state.", "The measured crystal that matches it was made under high pressure, and may be only metastable at normal pressure.", "A real form can lie above another if it is made at high pressure or temperature. DFT can also misrank two forms, as r²SCAN puts rutile above anatase, and hcp Co above bcc.", "r²SCAN binds trivalent Yb too weakly, by about 0.6 eV for each Yb atom beyond its usual error, and divalent YbCl₂ by 0.4, in our tests against measurement. It also puts Yb's filled 4f levels too high, which narrows the gap of a compound of divalent Yb or closes it.", "Beside the open 4f shell of trivalent Ce, Eu or Yb, the gap in r²SCAN usually opens at the 4f levels, and was 4 to 8 times too narrow in our tests on five oxides.", "r²SCAN can choose the wrong magnetic order, or give one to a crystal that really has none."], "caution": "Some of these results are doubtful; see the notes after them.", "values": {"has_imaginary_modes": null, "highest_frequency_cm-1": null, "mean_frequency_cm-1": null, "zero_point_energy_meV_per_atom": null, "vibrational_entropy_J_per_K_mol_atoms": null, "isochoric_heat_capacity_J_per_K_mol_atoms": null}, "structure": {"cell": {"a": 4.924, "c": 16.302}, "sites": [["Yb", "6b", 0, 0, 0], ["B", "6a", 0, 0, 0.25], ["O", "18e", 0.2798, 0, 0.25]], "relaxed_in": "r²SCAN", "starting_structure": "a measured one from the Crystallography Open Database"}, "ground_state": {"method": "r²SCAN", "program": "dft", "energy_above_hull_meV_per_atom": 35, "magnetic_order": "ferromagnetic", "kind_of_order_is_decided_in_this_method": false}, "notes_on_the_results": {"notes": ["The spectrum isn't settled, since shifts of the atoms by about 0.003 Å changed the energy or the moments by more than harmonic forces allow.", "So the following numbers, which the forces give all the same, don't count as values. They may be far off, and show neither that the crystal is stable nor that it would distort. They were found by frozen waves at 6 distinct wavevectors, interpolated by phonopy from a superlattice that is at least 9 Å across. Its magnetic state has less symmetry than its space group, as has any distortion that comes with it, which can split modes, and where it makes two kinds of one named point, the softer is listed. The lowest mode is 398i cm⁻¹ at q = (1/2, 0, 1/2).", "At Γ the optical modes are at 368i, 101, 104, 154, 169, 169, 187, 192, 220, 254, 298, 301, 322, 375, 442, 585, 613, 617, 624, 719, 769, 931, 936, 1208, 1218, 1219 and 1227 cm⁻¹. That is without the field of a longitudinal wave, with which the highest is 1360 cm⁻¹. The whole spectrum's top is 1413 cm⁻¹.", "On the zone's boundary, where a wave doubles the cell, the lowest mode at each point is 398i cm⁻¹ at q = (1/2, 0, 1/2), 244i cm⁻¹ at q = (0, 1/2, 1) and 93i cm⁻¹ at q = (0, 0, 3/2).", "With every imaginary mode, which is 7.8% of all, taken as a real one of the same size, the sums over the zone give a mean frequency of 496 cm⁻¹, a zero-point energy of 92.3 meV per atom, and at 298 K an entropy of 18.4 and a heat capacity of 16.3 J/(K·mol of atoms). The lowest gap in the spectrum runs from 776 to 911 cm⁻¹.", "The remaining notes are on the crystal's structure and ground state.", "The crystal lies 35 meV per atom above another structure of this formula, one built by analogy with a form of ErBO₃, in space group C2/c.", "The magnetic order is undecided, since the lowest states are too close to rank with confidence.", "A distortion to a lower symmetry strains the crystal by up to 0.8% and shifts atoms by up to 0.02 Å, which is averaged out in the structure that is given."]}, "run_times": {"this_property": ["r²SCAN single point, 29 runs (spin-polarised): from 2.5 min (10 atoms, 480 k-points) to 37 min (20 atoms, 240 k-points) on 16 vCPUs (AMD EPYC), summing to 6.2 h.", "r²SCAN single point, 52 runs (20 atoms, 240 k-points, spin-polarised): 6.5 to 13 min each on 32 vCPUs (AMD EPYC), summing to 7.5 h.", "r²SCAN single point, with its SCF unconverged, 19 runs (spin-polarised): from 4.0 min (10 atoms, 480 k-points) to 11 min (20 atoms, 240 k-points) on 16 vCPUs (AMD EPYC), summing to 2.4 h.", "PBEsol+U single point, 4 runs (10 atoms, spin-polarised): from 6 s (48 k-points, light settings) to 80 s (100 k-points) on 4 vCPUs (AMD EPYC), summing to 1.9 min.", "PBEsol+U search for the lowest filling of the orbitals, 2 runs (10 atoms, 3×3×3 k-mesh, spin-polarised, light settings): 6 to 87 s each on 4 vCPUs (AMD EPYC).", "PBEsol+U relaxation (10 atoms, 100 k-points, spin-polarised, 8 steps): 1.9 min on 4 vCPUs (AMD EPYC).", "PBEsol+U relaxation (10 atoms, 320 k-points, spin-polarised, 2 steps): 42 s on 16 vCPUs (AMD EPYC).", "PBEsol+U single point with band energies (10 atoms, 320 k-points, bands at 157 k-points, spin-polarised): 19 s on 16 vCPUs (AMD EPYC).", "PBEsol+U single point with band energies (10 atoms, 320 k-points, bands at 32 k-points, spin-polarised): 34 s on 4 vCPUs (AMD EPYC).", "PBEsol+U DFPT permittivity and Born charges with their ground state (10 atoms, 144 k-points, spin-polarised): 68 s on 16 vCPUs (AMD EPYC).", "phonopy, phonon spectrum and thermal properties from given force constants (10 atoms): 4 s on 4 vCPUs (Intel Xeon).", "Together these used 378 vCPU-hours."]}}